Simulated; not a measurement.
{"formula": "Tb2TeSe2", "space_group": "Immm", "property": "effective masses", "method": {"name": "r²SCAN+rVV10 without spin–orbit coupling or phonons, as the bare bands' conductivity masses, averaged over each edge's carriers at 300 K", "program": "Our DFT code and BoltzTraP2 26.3.1", "known_error": "We have no test with 4f electrons in the core, and in our tests against HSE06 with spin–orbit coupling, r²SCAN's mean masses were 8% off for the electrons of 12 semiconductors and 13% off for the holes of nine, which were mostly too light."}, "notes": ["A carrier's mass is the harmonic mean over directions.", "The distance to the next band is the least at one k-point, among the states within 0.1 eV of the edge.", "Spin–orbit coupling on its heavy atoms can change the masses markedly.", "Real 4f levels, which are left out, can lie within the gap, and then take the place of a band edge.", "Coordinates of k are in the reciprocal axes of the conventional cell.", "The remaining notes are on the crystal's structure and ground state.", "Tb is calculated as trivalent, with its 4f electrons held in the core, so their moment and levels are left out. Its PAW file is pslibrary's, regenerated with an added f projector that was set by agreement with VASP.", "The gap in r²SCAN+rVV10 is typically 20 to 30% too narrow, by our tests.", "With spin–orbit coupling a gap in r²SCAN+rVV10 is usually too narrow, so it needn't be nearer the real one than the gap without.", "The ground state's values with spin–orbit coupling are our DFT code's without it, plus the changes that VASP finds in r²SCAN, since our DFT code can't add it with our PAW files that hold 4f electrons in the core."], "caution": "The crystal's structure or ground state is in some doubt; see the notes after the results.", "structure": {"cell": {"a": 4.233, "b": 5.641, "c": 13.335}, "sites": [["Tb", "4i", 0, 0, 0.1658], ["Te", "2b", 0, 0.5, 0.5], ["Se", "4j", 0.5, 0, 0.3095]], "relaxed_in": "r²SCAN+rVV10", "starting_structure": "a calculated one, made by putting other elements into a structure from the Materials Project or the Crystallography Open Database and relaxing it with the learned potential PET-OMat"}, "values": {"electron_mass_mₑ": 0.39, "electron_masses_by_direction_mₑ": {"along a": 0.19, "along c": 0.57, "along b": 1.3}, "electron_density_of_states_mass_mₑ": 0.5, "effective_density_of_conduction_states_at_300_K_per_cm3": 8.8e+18, "conduction_bottom_at": "zone-boundary point k = (0, 0, 1)", "distance_to_the_next_conduction_band_eV": 0.82, "hole_mass_mₑ": 0.52, "hole_masses_by_direction_mₑ": {"along c": 0.35, "along a": 0.43, "along b": 1.6}, "hole_density_of_states_mass_mₑ": 1.1, "effective_density_of_valence_states_at_300_K_per_cm3": 3e+19, "valence_top_at": "Γ", "distance_to_the_next_valence_band_eV": 0.11}, "ground_state": {"method": "r²SCAN+rVV10", "program": "our DFT code", "energy_above_hull_meV_per_atom": 24, "magnetic_order_without_4f_moments": "none"}, "notes_on_the_results": {"notes": ["The remaining notes are on the crystal's structure and ground state.", "The ground state's band edges weren't searched for again with spin–orbit coupling, so its gap with that may be too wide."]}, "run_times": {"this_property": ["Our DFT code, r²SCAN+rVV10 single point with band energies (5 atoms, 64 k-points, bands at 65 k-points): 20 s on 4 vCPUs (Intel Xeon).", "Our DFT code, r²SCAN+rVV10 single point with band energies, 5 runs (5 atoms, 64 k-points): from 4 s (bands at 254 k-points) to 9 s (bands at 320 k-points) on 16 vCPUs, summing to 35 s.", "BoltzTraP2, band interpolation and Boltzmann transport (5 atoms, 4 bands, 818 irreducible k-points): 37 s on 4 vCPUs (AMD EPYC).", "Together these used 13 vCPU-minutes."]}}